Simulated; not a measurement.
{"formula": "AuGaAl", "space_group": "P4/nmm", "property": "orbital make-up of the electronic states", "method": {"name": "r²SCAN, with Löwdin's projections of the states", "program": "our DFT code", "known_error": "In our tests on 61 crystals, our DFT code and VASP agreed within 0.05 eV on a centre and 1 point on a share nine times in ten, but another choice of orbitals often changes a share by 10 to 60% of itself, and typically moves a centre by 0.1 eV, or by 0.3 for an early metal's d and 0.7 for a metal's p."}, "notes": ["Our DFT code projects the states on free atoms' orbitals, made orthogonal by Löwdin's method, and our own script averages over energy, so counts and shares are approximate.", "A shell's centre is the mean energy of the middle 80% of its filled states, over all its element's atoms, and its marks are the means around their 10% and 90% points. Its count includes its share of the bonds, so a formally empty shell has one too.", "Energies are from the Fermi level, and states are counted down to −12 eV, or −17 for Ga 4s, Ga 4p and Al 3p. A shell may have gaps between its marks, so its centre is a mean and needn't be a level. Weight in a distant band can pull a mark far out, and the centre too.", "Densities of states are of both spins, and are converged to about 5%, except beside narrow peaks and in dips. Those at the Fermi level are averaged over about 0.1 eV, so beside a steep edge they take in its tail.", "The rest of the states lies in shells that aren't named, such as most elements' outer s, or in no orbital, as between the atoms. Most metals' empty p shells aren't projected on, so their neighbours' counts and shares take in part of that weight.", "These states are calculated without spin–orbit coupling, which would split Au 5d."], "values": {"filled_shells": {"Au 5d": {"electrons_per_atom": 9.5, "centre_eV": -6.09, "lower_mark_eV": -7.3, "upper_mark_eV": -4.8}, "Ga 4s": {"electrons_per_atom": 1.2, "centre_eV": -6.37, "lower_mark_eV": -9.8, "upper_mark_eV": -1.6}, "Ga 4p": {"electrons_per_atom": 2.1, "centre_eV": -3.74, "lower_mark_eV": -8.4, "upper_mark_eV": -0.6}, "Al 3p": {"electrons_per_atom": 2.1, "centre_eV": -4.07, "lower_mark_eV": -8.3, "upper_mark_eV": -0.7}}, "states_at_the_fermi_level_per_eV_per_atom": 0.31, "mean_states_per_eV_per_atom_in_ranges_from_the_fermi_level": {"−1.5 to 0 eV": 0.34, "−0.3 to 0 eV": 0.32, "0 to 0.3 eV": 0.3, "0 to 1.5 eV": 0.22}, "shares_at_the_fermi_level_percent": {"Ga 4p": 35, "Al 3p": 32, "Ga 4s": 11, "Au 5d": 7, "the rest": 14}, "states_at_the_fermi_level_per_eV_per_atom_of_its_element": {"Au 5d": 0.067, "Ga 4s": 0.1, "Ga 4p": 0.32, "Al 3p": 0.3}}, "structure": {"origin_choice": 2, "cell": {"a": 4.287, "c": 6.001}, "sites": [["Au", "2c", 0.25, 0.25, 0.2612], ["Ga", "2a", 0.75, 0.25, 0], ["Al", "2b", 0.75, 0.25, 0.5]], "relaxed_in": "r²SCAN", "starting_structure": "a calculated one from the Open Quantum Materials Database"}, "ground_state": {"method": "r²SCAN", "program": "our DFT code", "energy_above_hull_meV_per_atom": 0, "magnetic_order": "none"}, "notes_on_the_results": {"notes": ["Within 1.5 eV of the Fermi level the density of states, per eV and atom and averaged over about 0.1 eV, is highest (0.36) at the lower end of that range. Within 1.5 eV of the Fermi level it is lowest (0.19) at +0.75 eV."]}, "run_times": {"this_property": ["Our DFT code, r²SCAN single point with density of states (6 atoms, 384 k-points, 2,475-point k-mesh for the density of states): 27 s on 4 vCPUs (Intel Xeon)."]}}